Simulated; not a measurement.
{"formula": "Ba3In2WO9", "space_group": "P-3m1", "property": "band gap", "method": {"name": "HSE06, without phonons or spin–orbit coupling, but for the values that name the coupling", "program": "dft", "known_error": "In our tests on 25 oxides of early transition metals to which it gave 2 to 4 eV, HSE06 missed the measured gap, mostly an edge of absorption, by 0.4 eV on average, and was usually too wide."}, "notes": ["The change that spin–orbit coupling makes to the gap is from HSE06 made self-consistent with it."], "caution": "The crystal's structure or ground state is in some doubt; see the notes after the results.", "values": {"band_gap_eV": 3.87, "gap_type": "indirect, but nearly direct", "valence_top_at": "Γ", "conduction_bottom_at": "L", "least_direct_gap_eV": 3.89, "least_direct_gap_at": "Γ", "band_gap_with_spin_orbit_eV": 3.77, "gap_type_with_spin_orbit": "direct, or nearly so", "least_direct_gap_with_spin_orbit_eV": 3.77}, "structure": {"cell": {"a": 5.891, "c": 7.215}, "sites": [["Ba", "1a", 0, 0, 0], ["Ba", "2d", "1/3", "2/3", 0.3129], ["In", "2d", "1/3", "2/3", 0.8325], ["W", "1b", 0, 0, 0.5], ["O", "3e", 0.5, 0, 0], ["O", "6i", 0.1552, 0.8448, 0.6522]], "relaxed_in": "r²SCAN", "starting_structure": "a calculated one from the Materials Project"}, "ground_state": {"method": "r²SCAN", "program": "dft", "energy_above_hull_meV_per_atom": 8, "band_gap_eV": 2.85, "band_gap_with_spin_orbit_eV": 2.76, "magnetic_order": "none"}, "notes_on_the_results": {"notes": ["The remaining notes are on the crystal's structure and ground state.", "The crystal lies 8 meV per atom above another structure of this formula, one from the Materials Project in space group Immm."]}, "run_times": {"this_property": ["HSE06 single point with band energies, 2 runs (15 atoms): 11 s (18 k-points, bands at 1 k-point) and 29 s (4×4×4 k-mesh, bands at 3 k-points) on 16 vCPUs (AMD EPYC).", "HSE06+SOC single point with band energies (15 atoms, 18 k-points, bands at 1 k-point): 57 s on 16 vCPUs (AMD EPYC).", "Together these used 26 vCPU-minutes."]}}